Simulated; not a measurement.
{"formula": "Bi3Se4", "space_group": "R-3m", "property": "dilute substitutional solute", "of": {"solute": "Al"}, "method": {"name": "r²SCAN+rVV10 supercell, relaxed in a fixed cell and corrected for its strain", "program": "dft", "known_error": "In pure non-magnetic metals, plain r²SCAN missed 22 measured heats of solution by 0.13 eV on average and up to 0.5, 32 changes of volume by 0.6 Å³ and up to 3.8, with transition metals' the worst, and 18 bindings with a vacancy by 0.07 eV and up to 0.2, and all three heats at saturation were 0.3 to 0.7 eV too high; no compound was checked."}, "notes": ["One atom of Al took the place of one of Bi or Se in a supercell of 49 atoms that repeats every 11.4 Å, and the atoms were relaxed in the fixed cell. Each of four unlike sites was calculated.", "An element's sites are numbered in the order in which the structure lists them.", "The values leave out spin–orbit coupling."], "structure": {"cell": {"a": 4.325, "c": 37.706}, "sites": [["Bi", "3a", 0, 0, 0], ["Bi", "6c", 0, 0, 0.4281], ["Se", "6c", 0, 0, 0.1313], ["Se", "6c", 0, 0, 0.2905]], "relaxed_in": "r²SCAN+rVV10", "starting_structure": "a calculated one from the Materials Project"}, "values": {"replaces": "Bi", "site": ["Bi", "6c", 0, 0, 0.4281], "heat_of_solution_from_its_element_eV": -0.71, "chemical_potential_of_the_replaced_atom_for_that_heat_from_its_element_eV": 0.0, "heat_of_solution_at_saturation_eV": 0.81, "change_of_volume_Å3_per_solute_atom": -14.5}, "ground_state": {"method": "r²SCAN+rVV10", "program": "dft", "energy_above_hull_meV_per_atom": 76, "magnetic_order": "none"}, "notes_on_the_results": {"notes": ["Its heat of solution on Bi2 is −0.71 eV, counted from fcc Al (space group Fm-3m), so dissolving it gives off heat. By these energies the host lies above a mixture of other phases, and so can't grow in equilibrium. The conditions that those would set stand in for its growth, with a chemical potential, counted from the element at 0 K, of 0.00 eV for Bi. The heat would be −0.55 eV on Bi1, −0.09 eV on Se2 and 0.08 eV on Se1. At saturation the heat on Bi2 is 0.81 eV, with chemical potentials, counted from the elements at 0 K, of −1.53 eV for Al and 0.00 eV for Bi, in equilibrium with elemental Bi, solid Bi₂Se₃ from the Materials Project and solid BiAl₂Se₄ from the Materials Project. The higher the heat at saturation, the less dissolves. The host lies 76 meV per atom above its competing phases of other formulas, and is taken as level with them for the chemical potentials, which is a convention: setting them by the host and some of those phases could move a heat by many times that much.", "With the Al on Bi2, relaxing moves the nearest atoms: 6 Se by between 0.95 Å inwards and 0.12 Å outwards. The Al ends 0.57 Å off the site, and as nearest neighbours has 4 Se at 2.43 to 2.47 Å. By the cell's stress and the host's bulk modulus, each atom of Al would shrink the crystal by 14.5 Å³, or 50% of a mean atom's volume. For the fixed cell's strain, 0.02 eV has been taken off its energy there. This state has no moments, and no run started with one on the solute.", "On Bi1 the Al would change the volume by −13.3 Å³, and has 6 Se at 2.64 Å. On Se2 it would change the volume by −11.6 Å³, and has 6 Bi at 2.83 to 2.96 Å. On Se1 it would change the volume by −18.1 Å³, ends 0.78 Å off the site, and has 3 Se at 2.63 to 3.05 Å and 3 Bi at 2.95 to 2.98 Å.", "No site between the atoms was calculated. Each cell was relaxed again after the Al had been pushed 0.3 Å off its place, so that no symmetry could hold it. That gained no more than 0.02 eV. A lower form may still have been missed. Zero-point motion and the entropy of vibrations are left out."]}, "run_times": {"this_property": ["Choice of a supercell: 3 s on 16 vCPUs (AMD EPYC).", "r²SCAN+rVV10 single point (7 atoms, 840 k-points): 48 s on 16 vCPUs (AMD EPYC).", "r²SCAN+rVV10 single point, 6 runs: from 34 s (7 atoms, 840 k-points) to 4.6 min (49 atoms, 120 k-points) on 16 vCPUs (AMD EPYC), summing to 15 min.", "r²SCAN+rVV10 relaxation in a fixed cell, 12 runs (49 atoms, 18 k-points): from 53 s (5 steps) to 4.2 min (17 steps) on 16 vCPUs (AMD EPYC), summing to 22 min.", "Together these used 10 vCPU-hours.", "Its runs, timed or not, include those on the perfect crystal, but not any shared ones behind its elements' energies and its competing phases."]}}